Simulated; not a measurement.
{"formula": "SrPd2Si2", "space_group": "Fddd", "property": "relaxed structure and formation energy", "method": {"name": "r²SCAN", "program": "dft", "known_error": "On alloys and other crystals with few anions or none in our tests, it missed measured formation enthalpies by 0.05 eV per atom and volumes by 1.5% on average. Its competing phases and elements may have used any of our builds. Put on one zero, their energies agreed within 0.13 meV per atom in nine of ten, but about one magnetic run in fifty ended in another state."}, "notes": ["A learned potential took the relaxation's first steps, and DFT finished it. No distortion of lower symmetry was looked for, except any that an order of spins or orbitals brings, so the crystal may be unstable against one.", "The hull is built from a list of measured and predicted phases of these elements, in the same method. Most of those were relaxed by a learned potential and then loosely by DFT, which in a few left the potential's cell as it was.", "In our tests the cohesive energies of 22 transition metals missed by 0.4 eV per atom on average, and a compound carries its elements' errors in proportion.", "The states at the Fermi level are averaged over about 0.1 eV.", "The formation energy is relative to fcc Sr (ferromagnetic in r²SCAN, unlike the real metal; the moments lower that metal by about 8 meV per Sr atom), fcc Pd (ferromagnetic in r²SCAN, unlike the real metal; the moments lower that metal by about 10 meV per Pd atom) and diamond Si."], "structure": {"origin_choice": 2, "cell": {"a": 5.836, "b": 10.42, "c": 13.032}, "sites": [["Sr", "8a", 0.125, 0.125, 0.125], ["Pd", "16g", 0.125, 0.125, 0.5148], ["Si", "16f", 0.125, 0.4373, 0.125]], "relaxed_in": "r²SCAN", "before_relaxation": {"source": "a calculated one from the Alexandria database", "space_group": "Fddd", "origin_choice": 2, "cell": {"a": 5.846, "b": 10.485, "c": 13.156}, "sites": [["Sr", "8a", 0.125, 0.125, 0.125], ["Pd", "16g", 0.125, 0.125, 0.5152], ["Si", "16f", 0.125, 0.4364, 0.125]]}}, "values": {"formation_energy_eV_per_atom": -0.688, "energy_above_hull_meV_per_atom": 74, "cohesive_energy_eV_per_atom": 4.55, "band_gap_eV": 0.0, "states_at_fermi_level_per_eV_per_atom": 0.5, "unenhanced_sommerfeld_coefficient_mJ_per_K2_per_mol_of_atoms": 1.18, "density_g_per_cm3": 5.98, "volume_Å3_per_atom": 19.81, "magnetic_order": "none", "dimensions_of_bonding": 3, "is_polar": false, "nearest_neighbours_Å": {"Pd–Si": 2.42, "Sr–Pd": 3.25}, "neighbours": {"Sr": "8 Pd (4 at 3.25 and 4 at 3.50 Å) and 10 Si (2 at 3.25, 4 at 3.51 and 4 at 3.63 Å)", "Pd": "4 Si (2 at 2.42 and 2 at 2.43 Å), 3 Pd (1 at 2.87 and 2 at 3.01 Å) and 4 Sr (2 at 3.25 and 2 at 3.50 Å)", "Si": "4 Pd (2 at 2.42 and 2 at 2.43 Å), 2 Si at 3.19 Å and 5 Sr (1 at 3.25, 2 at 3.51 and 2 at 3.63 Å)"}, "lowest_mixture_of_other_formulas": [{"formula": "Sr2Pd5Si4", "space_group": "Cmce", "share_of_atoms": 0.733, "formation_energy_eV_per_atom": -0.78, "structure_is_by_analogy": true}, {"formula": "Sr2Pd3Si5", "space_group": "Ibam", "share_of_atoms": 0.167, "formation_energy_eV_per_atom": -0.656, "structure_is_from": "Alexandria"}, {"formula": "Sr2PdSi3", "space_group": "Fmmm", "share_of_atoms": 0.1, "formation_energy_eV_per_atom": -0.701, "structure_is_from": "Alexandria"}], "energy_above_that_mixture_meV_per_atom": 63}, "notes_on_the_results": {"notes": ["The crystal lies 74 meV per atom above another structure of this formula, one from the Materials Project in space group I4/mmm. That structure has a formation energy of −0.763 eV per atom and 18.5 Å³ per atom, and is listed with 5 atoms in its primitive cell. On its own mesh of k-points, that structure's gap is zero in r²SCAN. The Materials Project or the COD lists a sample in that space group.", "No lower state came from starting with parallel or opposed spins."]}, "run_times": {"relaxation_and_ground_state": ["The learned potential PET-MAD, first guess at the structure, which DFT may not use (10 atoms): 13 s on 4 vCPUs (AMD EPYC).", "r²SCAN single point, 9 runs (10 atoms): from 11 s (6×6×6 k-mesh, light settings) to 37 s (6×6×6 k-mesh, spin-polarised, light settings) on 4 vCPUs (Intel Xeon), summing to 3.4 min.", "r²SCAN single point, 3 runs (spin-polarised, light settings): from 16 s (10 atoms, 6×6×6 k-mesh) to 40 s (20 atoms, 108 k-points) on 16 vCPUs (Intel Xeon), summing to 86 s.", "r²SCAN relaxation (10 atoms, 240 k-points, 6 steps): 20 s on 16 vCPUs (Intel Xeon).", "r²SCAN single point with band energies (10 atoms, 240 k-points, bands at 223 k-points): 17 s on 16 vCPUs (Intel Xeon).", "Together these used 47 vCPU-minutes."]}}